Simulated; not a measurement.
{"formula": "AgAuS3", "space_group": "P2_1/c", "property": "band gap", "method": {"name": "HSE06, without phonons or spin–orbit coupling, but for the values that name the coupling", "program": "dft", "known_error": "In our tests on 80 compounds of Cu or Ag, HSE06 missed the measured gap by 0.35 eV on average, and was usually too narrow."}, "notes": ["HSE06's band edges were sought on its k-mesh, at points where the ground state's bands lie at or near their edges, and where its own levels pointed to a narrower gap. So a place that symmetry doesn't fix is usually taken from those bands, and is only rough.", "The change that spin–orbit coupling makes to the gap is from HSE06 made self-consistent with it.", "Coordinates of k are in the reciprocal axes of the conventional cell."], "structure": {"cell": {"a": 4.562, "b": 11.508, "c": 8.615, "beta": 93.28}, "sites": [["Ag", "4e", 0.2693, 0.1893, 0.4113], ["Au", "4e", 0.3365, 0.5883, 0.8085], ["S", "4e", 0.0098, 0.736, 0.8539], ["S", "4e", 0.2672, 0.6199, 0.4188], ["S", "4e", 0.339, 0.5635, 0.1915]], "relaxed_in": "r²SCAN", "starting_structure": "a calculated one from the Alexandria database"}, "values": {"band_gap_eV": 1.68, "gap_type": "indirect", "valence_top_at": "near k = (0.03, 0.06, 0.21)", "conduction_bottom_at": "Γ", "least_direct_gap_eV": 1.72, "least_direct_gap_at": "Γ", "band_gap_with_spin_orbit_eV": 1.65, "least_direct_gap_with_spin_orbit_eV": 1.69}, "ground_state": {"method": "r²SCAN", "program": "dft", "energy_above_hull_meV_per_atom": 96, "band_gap_eV": 1.02, "band_gap_with_spin_orbit_eV": 1.0, "magnetic_order": "none"}, "notes_on_the_results": {"notes": ["At their nearest, the two edges' k-points lie 0.16 Å⁻¹ apart."]}, "run_times": {"this_property": ["HSE06 single point with band energies (20 atoms, 54 k-points, bands at 8 k-points): 39 s on 32 vCPUs (AMD EPYC).", "HSE06 single point with band energies (20 atoms, 8 k-points, bands at 1 k-point): 15 s on 16 vCPUs (AMD EPYC).", "HSE06+SOC single point with band energies (20 atoms, 8 k-points, bands at 1 k-point): 61 s on 32 vCPUs (AMD EPYC).", "Together these used 57 vCPU-minutes."]}}